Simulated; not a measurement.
{"formula": "Mg5RuZn6", "space_group": "Cmmm", "property": "electric field gradients and quadrupole couplings", "method": {"name": "r²SCAN", "program": "dft", "known_error": "In our tests on 74 crystals, 83 quadrupole couplings of various elements lay typically 10% from the measured ones, and within 25% four times in five, though small ones can be far off."}, "notes": ["The gradients are for atoms at rest. Vzz is the tensor's principal value of largest size. A coupling is the size of eQVzz/h, for the isotope's tabulated quadrupole moment Q (Stone, IAEA, INDC(NDS)-0833, 2021). A site's number counts its element's sites in the structure's order."], "caution": "Some of these results are doubtful; see the notes after them.", "values": {"sites": {"Mg1": {"Vzz_1e21_V_per_m2": -0.94, "asymmetry": 0.04, "isotope": "25Mg", "quadrupole_coupling_size_MHz": 4.55, "highest_NQR_line_MHz": 1.36}, "Mg2": {"Vzz_1e21_V_per_m2": -0.13, "asymmetry": 0.46, "isotope": "25Mg", "quadrupole_coupling_size_MHz": 0.604, "highest_NQR_line_MHz": 0.174}, "Mg3": {"Vzz_1e21_V_per_m2": 0.44, "asymmetry": 0.62, "isotope": "25Mg", "quadrupole_coupling_size_MHz": 2.11, "highest_NQR_line_MHz": 0.595}, "Ru": {"Vzz_1e21_V_per_m2": 2.22, "asymmetry": 0.3, "isotope": "101Ru", "quadrupole_coupling_size_MHz": 24.7, "highest_NQR_line_MHz": 7.28}, "Zn1": {"Vzz_1e21_V_per_m2": 4.75, "asymmetry": 0.95, "Vzz_axis": "along b", "isotope": "67Zn", "quadrupole_coupling_size_MHz": 14.0, "highest_NQR_line_MHz": 3.74}, "Zn2": {"Vzz_1e21_V_per_m2": -4.74, "asymmetry": 0.01, "Vzz_axis": "along its bonds to Mg and Ru", "isotope": "67Zn", "quadrupole_coupling_size_MHz": 14.0, "highest_NQR_line_MHz": 4.2}}}, "structure": {"cell": {"a": 4.539, "b": 13.743, "c": 6.225}, "sites": [["Mg", "2a", 0, 0, 0], ["Mg", "4i", 0, 0.3256, 0], ["Mg", "4j", 0, 0.3365, 0.5], ["Ru", "2d", 0, 0, 0.5], ["Zn", "4l", 0, 0.5, 0.2662], ["Zn", "8n", 0, 0.1587, 0.2643]], "relaxed_in": "r²SCAN", "starting_structure": "a calculated one from the Alexandria database"}, "ground_state": {"method": "r²SCAN", "program": "dft", "energy_above_hull_meV_per_atom": 99, "magnetic_order": "none"}, "notes_on_the_results": {"notes": ["At Mg1, Mg2, Mg3 and Ru, a coarser mesh of k-points may change the gradient by up to a quarter, or by 0.04 × 10²¹ V/m² where it is small.", "Where the asymmetry is near 1, Vzz's sign and axis say little."]}, "run_times": {"this_property": ["r²SCAN single point with electric field gradients, 2 runs (12 atoms): 13 s (960 k-points) and 14 s (480 k-points) on 16 vCPUs."]}}